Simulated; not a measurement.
{"formula": "Rb3Mg2US6", "space_group": "C2/m", "property": "electric field gradients and quadrupole couplings", "method": {"name": "r²SCAN+rVV10", "program": "dft", "known_error": "In our tests on 74 crystals, none a known magnet or with a U, 83 quadrupole couplings lay typically 10% from the measured ones, but small ones can be far off, and in four salts with nearly degenerate d orbitals Fe's Mössbauer splittings were mostly 1.6 to 3 times too large."}, "notes": ["The gradients are for atoms at rest. Vzz is the tensor's principal value of largest size. A coupling is the size of eQVzz/h, for the isotope's tabulated quadrupole moment Q (Stone, IAEA, INDC(NDS)-0833, 2021). A site's number counts its element's sites in the structure's order.", "Spin–orbit coupling is left out, which can move the gradients at and beside U. In our tests it moved some heavy elements' by next to nothing, and Bi's in Bi₂Se₃ by over half.", "The gradients are those of the magnetic state, whose order, uneven filling of the orbitals or slight distortion can give a site a gradient or an asymmetry that the structure's symmetry forbids. Where it makes a site's atoms differ, the largest is given. An NQR line leaves out the hyperfine field of that order, which would split it.", "The remaining notes are on the crystal's structure and ground state.", "A partly filled 5f shell has several states in r²SCAN, and a calculation can end in one that is up to 0.1 eV per atom above the lowest, with another gap and another ranking of the magnetic orders.", "The ground state's moments on uranium are the spins alone, without the orbital moments that spin–orbit coupling brings. The real moments on uranium, and their order, may be quite different, or they may vanish.", "r²SCAN puts the filled 5f levels of uranium too high and the empty ones too low, so the real gap may be much wider than r²SCAN's.", "With spin–orbit coupling a gap in r²SCAN+rVV10 is usually too narrow, so it needn't be nearer the real one than the gap without.", "r²SCAN+rVV10 can choose the wrong magnetic order, or give one to a crystal that really has none."], "caution": "Some of these results are doubtful; see the notes after them.", "values": {"sites": {"Rb1": {"Vzz_1e21_V_per_m2": -9.04, "asymmetry": 0.01, "isotope": "87Rb", "quadrupole_coupling_size_MHz": 29.2, "highest_NQR_line_MHz": 14.6}, "Rb2": {"Vzz_1e21_V_per_m2": -8.99, "asymmetry": 0.01, "isotope": "87Rb", "quadrupole_coupling_size_MHz": 29.0, "highest_NQR_line_MHz": 14.5}, "Mg": {"Vzz_1e21_V_per_m2": 0.192, "asymmetry": 0.36, "Vzz_axis": "at 64° to its shortest bond (to S)", "isotope": "25Mg", "quadrupole_coupling_size_MHz": 0.925, "highest_NQR_line_MHz": 0.271}, "U": {"Vzz_1e21_V_per_m2": null}, "S1": {"Vzz_1e21_V_per_m2": -0.61, "asymmetry": 0.66, "isotope": "33S", "quadrupole_coupling_size_MHz": 1.02, "highest_NQR_line_MHz": 0.546}, "S2": {"Vzz_1e21_V_per_m2": -0.59, "asymmetry": 0.95, "isotope": "33S", "quadrupole_coupling_size_MHz": 0.992, "highest_NQR_line_MHz": 0.566}}}, "structure": {"cell": {"a": 6.735, "b": 11.673, "c": 7.913, "beta": 106.41}, "sites": [["Rb", "2a", 0, 0, 0], ["Rb", "4g", 0, 0.3297, 0], ["Mg", "4h", 0, 0.1664, 0.5], ["U", "2d", 0, 0.5, 0.5], ["S", "4i", 0.2327, 0, 0.6882], ["S", "8j", 0.2276, 0.3349, 0.6864]], "relaxed_in": "r²SCAN+rVV10", "starting_structure": "a calculated one from the Alexandria database"}, "ground_state": {"method": "r²SCAN+rVV10", "program": "dft", "energy_above_hull_meV_per_atom": 7, "magnetic_order": "ferromagnetic", "kind_of_order_is_decided_in_this_method": false}, "notes_on_the_results": {"notes": ["In 10²¹ V/m², Vzz comes out as +12.1 (asymmetry 0.05) at U. That isn't given as a value, since the f shell may be partly filled, and this calculation can't be relied on for which of its orbitals are filled.", "Where the asymmetry is near 1, Vzz's sign and axis say little.", "The remaining notes are on the crystal's structure and ground state.", "The magnetic order is undecided, since the lowest states are too close to rank with confidence."]}, "run_times": {"this_property": ["r²SCAN+rVV10 single point with electric field gradients (12 atoms, 180 k-points, spin-polarised): 37 s on 16 vCPUs (Intel Xeon)."]}}